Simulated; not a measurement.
{"formula": "CmPN3", "space_group": "P2_1", "property": "band gap", "method": {"name": "HSE06, without phonons or spin–orbit coupling", "program": "dft", "known_error": "We have no test on such magnets, and in our tests on four magnetic dioxides of actinides HSE06 missed the measured gap by 0.3 eV on average."}, "notes": ["The least direct gap is taken within one spin.", "HSE06's band edges were sought on its k-mesh, at points where the ground state's bands lie at or near their edges, and where its own levels pointed to a narrower gap. So a place that symmetry doesn't fix is usually taken from those bands, and is only rough.", "HSE06 with spin–orbit coupling isn't set up here for magnets.", "Coordinates of k are in the reciprocal axes of the conventional cell.", "The remaining notes are on the crystal's structure and ground state.", "Nearly all the compounds of Cm from which the hull is built are copies of like elements' compounds, so a missing competing phase is likelier than usual.", "r²SCAN can choose the wrong magnetic order in a metal."], "caution": "The crystal's structure or ground state is in some doubt; see the notes after the results.", "structure": {"cell": {"a": 5.095, "b": 4.36, "c": 6.384, "beta": 111.2}, "sites": [["Cm", "2a", 0.1456, 0, 0.3201], ["P", "2a", 0.4028, 0.9457, 0.8441], ["N", "2a", 0.0846, 0.0537, 0.6962], ["N", "2a", 0.3574, 0.7082, 0.0316], ["N", "2a", 0.4856, 0.7825, 0.651]], "relaxed_in": "r²SCAN", "starting_structure": "a guess, made by putting other elements into another crystal's structure, with its cell estimated from like compounds, by learned potentials and a fit to DFT's volumes"}, "values": {"band_gap_eV": 0.31, "gap_type": "indirect", "valence_top_at": "near k = (0.48, 0.18, −0.44)", "conduction_bottom_at": "zone-boundary point k = (0.5, 0, −0.5)", "least_direct_gap_eV": 0.46, "least_direct_gap_at": "near k = (0.41, 0.14, −0.38)", "band_gap_with_spin_orbit_eV": null}, "ground_state": {"method": "r²SCAN", "program": "dft", "energy_above_hull_meV_per_atom": 116, "band_gap_eV": 0.0, "band_gap_with_spin_orbit_eV": 0.0, "magnetic_order": "ferromagnetic"}, "notes_on_the_results": {"notes": ["At their nearest, the two edges' k-points lie 0.26 Å⁻¹ apart.", "Both edges belong to the majority spin.", "The remaining notes are on the crystal's structure and ground state.", "The crystal's relaxation began in space group C222_1 with 10 atoms in the primitive cell, and didn't keep that symmetry.", "Another structure of this formula, one built by analogy with a form of SmPN₃, in space group C2/c, lies 62 meV per atom below the crystal.", "The ground state's bands, in r²SCAN, touch or overlap only slightly, and that functional can close a real gap."]}, "run_times": {"this_property": ["HSE06 single point with band energies, 7 runs (10 atoms, 120 k-points, spin-polarised): from 4.9 min (bands at 5 k-points) to 11 min (bands at 17 k-points) on 16 vCPUs, summing to 49 min.", "PBEsol+U single point, 2 runs (10 atoms, 24 k-points, spin-polarised): 12 to 13 s each on 4 vCPUs (Intel Xeon).", "PBEsol+U search for the lowest filling of the orbitals (10 atoms, 24 k-points, spin-polarised, light settings): 8 s on 4 vCPUs (Intel Xeon).", "Together these used 13 vCPU-hours."]}}